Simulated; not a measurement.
{"formula": "Rb3Pb2I2Br5", "space_group": "I4/mmm", "property": "effective masses", "method": {"name": "r²SCAN+rVV10 without spin–orbit coupling or phonons, as the bare bands' conductivity masses, averaged over each edge's carriers at 300 K", "program": "The DFT code and BoltzTraP2 26.3.1", "known_error": "Without spin–orbit coupling, masses in compounds of Tl, Pb, Bi, Po or At can be far off, and in our tests on two lead chalcogenides were about four times the measured ones or more."}, "notes": ["A carrier's mass is the harmonic mean over directions.", "The distance to the next band is the least at one k-point, among the states within 0.1 eV of the edge.", "Spin–orbit coupling on its heavy atoms can change the masses markedly.", "Values are capped at 50 mₑ. A heavier mass is only rough, and the interpolation's noise can make it far too light.", "Coordinates of k are in the reciprocal axes of the conventional cell.", "The remaining notes are on the crystal's structure and ground state.", "Without spin–orbit coupling, the gap in r²SCAN+rVV10 of a halide of Tl or Pb is typically about 10% too narrow.", "With spin–orbit coupling a gap in r²SCAN+rVV10 is usually too narrow, so it needn't be nearer the real one than the gap without."], "values": {"electron_mass_mₑ": 0.33, "electron_masses_by_direction_mₑ": {"in the ab plane": 0.22, "along c": 5.5}, "electron_density_of_states_mass_mₑ": 0.78, "effective_density_of_conduction_states_at_300_K_per_cm3": 1.7e+19, "conduction_bottom_at": "zone-boundary point k = (0.5, 0.5, 0)", "distance_to_the_next_conduction_band_eV": 0.0, "hole_mass_mₑ": 0.36, "hole_masses_by_direction_mₑ": {"in the ab plane": 0.24, "along c": "over 50"}, "hole_density_of_states_mass_mₑ": 0.76, "effective_density_of_valence_states_at_300_K_per_cm3": 1.7e+19, "valence_top_at": "zone-boundary point k = (0.5, 0.5, 0)", "distance_to_the_next_valence_band_eV": 0.28}, "structure": {"cell": {"a": 5.842, "c": 29.692}, "sites": [["Rb", "2a", 0, 0, 0], ["Rb", "4e", 0, 0, 0.1727], ["Pb", "4e", 0, 0, 0.3996], ["I", "4e", 0, 0, 0.2943], ["Br", "2b", 0, 0, 0.5], ["Br", "8g", 0, 0.5, 0.0935]], "relaxed_in": "r²SCAN+rVV10", "starting_structure": "a calculated one from the Alexandria database"}, "ground_state": {"method": "r²SCAN+rVV10", "program": "dft", "energy_above_hull_meV_per_atom": 58, "magnetic_order": "none"}, "notes_on_the_results": {"notes": ["Holes, whose edge lies at the zone-boundary point k = (0.5, 0.5, 0): 0.24 mₑ in the ab plane and 2400 along c, with a harmonic mean of 0.36. Their density-of-states mass, with all bands and valleys, is 0.76 mₑ. At the edge's own wavevector, the next band lies 0.28 eV lower. Among the states within 0.1 eV of the edge, that vertical distance is no smaller."]}, "run_times": {"this_property": ["r²SCAN+rVV10 single point with band energies, 2 runs (12 atoms, 25 k-points): 15 s (bands at 1 k-point) and 31 s (bands at 18 k-points) on 4 vCPUs (Intel Xeon).", "r²SCAN+rVV10 single point with band energies, 5 runs (12 atoms, 25 k-points): from 11 s (bands at 110 k-points) to 32 s (bands at 320 k-points) on 16 vCPUs (Intel Xeon), summing to 1.8 min.", "BoltzTraP2, band interpolation and Boltzmann transport (12 atoms, 6 bands, 413 irreducible k-points): 7 s on 4 vCPUs (AMD EPYC).", "Together these used 32 vCPU-minutes."]}}